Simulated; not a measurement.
{"material": "amorphous In₀.₇Er₀.₃O₁.₅ on GaN", "family": "amorphous insulators on GaN and silicon carbide", "design": {"channel": "GaN", "host": "In", "guest": "Er", "share": 0.3, "nitrogen": 0}, "what": "one periodic stack of amorphous In₀.₇Er₀.₃O₁.₅ and GaN(0001), with two interfaces", "formula": "Er14Ga120In32H18N120O78", "method": "Quenched from the melt with the learned potential PET-MAD, and partly relaxed in r²SCAN (our DFT code) with the channel's inner planes held. The barriers use this stack's line-up, HSE06 edges for the channel, and dielectric-dependent PBE0 edges for the vibrating glass. The channel is two mirrored halves, whose backs are capped with hydrogen and face each other across a gap.", "check_against_measurements": {"summary": "Barriers for holes were compared with 18 photoemission values from three groups, mostly of simple oxides on GaN. A change of insulator within one group's values was 0.63 eV off, against 1.03 eV for predicting no change, but among the metal oxides alone it was hardly better than predicting no change. Barriers for electrons failed the same check (1.6 eV off, no better than no change), and oxynitrides, the interface's own dipole and the other properties are unchecked.", "properties": {"barrier for holes": {"bar": "missed, with an error in a change of 0.63 eV, where 0.5 was allowed and predicting no change gives 1.03", "least_change_taken_as_resolved": "0.65 eV"}}, "failed": {"barrier for electrons": "an error in a change of 1.63 eV, against a bar of 0.50 and 1.60 for predicting no change"}}, "known_limit": "Against 12 measured cases on GaN and SiC, ten of this method's conduction edges were within about 0.8 eV, as often high as low. MgO's was about 3 eV too low, and that of an oxide of Al and Ti 1.5 eV too high. So a change in the barrier for electrons between insulators was no better than predicting none. Where our DFT code holds a lanthanide's 4f shell in the core, it uses pslibrary's PAW files with an added f projector. That projector was set by agreement with VASP, so a repeat in VASP isn't wholly independent.", "caveats": ["The learned potential treated Er as Y. DFT has Er with its 4f shell in the core, so the edges leave out any 4f levels.", "By our own rule, a cell is partly crystallised if its cations' strongest Bragg peak is over half a perfect crystal's. Glassy ones have 0.15 to 0.4 of it, and some lie between.", "The hybrid's gaps of these glasses can miss those of real films by about 2 eV either way. Silica's is 9.9 eV against a measured 8.9 (Afanas'ev and Stesmans, 2000), and MgO's barriers on GaN are 2.3 eV for holes and 0.1 for electrons, against a measured 1.2 and 2.8 (Supardan and colleagues, 2019)."], "quench_ps": 13.8, "partly_crystallised": false, "strongest_bragg_peak_of_the_cations": 0.243, "barriers_ev": {"electrons": -1.109, "holes": 1.302}, "r2scan_gap_at_one_k_point_ev": 1.37, "largest_force_left_ev_angstrom": 0.038, "structure_from_learned_potential": {"lattice_angstrom": [[9.567, 5.524, 0.0], [-9.567, 5.524, 0.0], [0.0, 0.0, 47.664]], "sites_fractional": [["Ga", 0.0023, 0.5047, 0.5909], ["Ga", 0.1765, 0.8368, 0.5894], ["Ga", 0.0042, 0.0063, 0.5887], ["Ga", 0.1698, 0.3386, 0.5892], ["Ga", 0.3335, 0.6634, 0.5864], ["Ga", 0.3373, 0.1687, 0.5895], ["Ga", 0.5016, 0.5018, 0.5906], ["Ga", 0.6697, 0.8396, 0.5887], ["Ga", 0.5046, 0.0068, 0.5855], ["Ga", 0.6703, 0.3422, 0.5891], ["Ga", 0.8378, 0.6719, 0.5891], ["Ga", 0.8373, 0.1729, 0.5895], ["N", 0.1666, 0.6668, 0.575], ["N", 0.3357, 0.003, 0.5741], ["N", 0.1697, 0.1719, 0.5755], ["N", 0.3366, 0.4985, 0.5745], ["N", 0.5016, 0.8352, 0.5746], ["N", 0.5029, 0.3377, 0.5756], ["N", 0.6695, 0.6703, 0.5762], ["N", 0.8372, 0.0063, 0.5754], ["N", 0.6735, 0.1758, 0.575], ["N", 0.838, 0.5063, 0.5756], ["N", 0.0064, 0.8385, 0.5764], ["N", 0.0033, 0.3388, 0.5761], ["Ga", 0.1657, 0.6664, 0.5344], ["Ga", 0.3328, 0.0003, 0.5339], ["Ga", 0.1673, 0.1676, 0.5347], ["Ga", 0.334, 0.4989, 0.5341], ["Ga", 0.5004, 0.8332, 0.5339], ["Ga", 0.5002, 0.334, 0.5348], ["Ga", 0.6666, 0.6665, 0.5349], ["Ga", 0.834, 0.001, 0.5345], ["Ga", 0.6684, 0.1688, 0.5342], ["Ga", 0.8343, 0.5008, 0.5347], ["Ga", 0.001, 0.834, 0.5349], ["Ga", 0.0007, 0.3344, 0.5349], ["N", 0.0, 0.5, 0.5207], ["N", 0.1667, 0.8333, 0.5207], ["N", 0.0, 0.0, 0.5207], ["N", 0.1667, 0.3333, 0.5207], ["N", 0.3333, 0.6667, 0.5207], ["N", 0.3333, 0.1667, 0.5207], ["N", 0.5, 0.5, 0.5207], ["N", 0.6667, 0.8333, 0.5207], ["N", 0.5, 0.0, 0.5207], ["N", 0.6667, 0.3333, 0.5207], ["N", 0.8333, 0.6667, 0.5207], ["N", 0.8333, 0.1667, 0.5207], ["Ga", 0.0, 0.5, 0.4797], ["Ga", 0.1667, 0.8333, 0.4797], ["Ga", 0.0, 0.0, 0.4797], ["Ga", 0.1667, 0.3333, 0.4797], ["Ga", 0.3333, 0.6667, 0.4797], ["Ga", 0.3333, 0.1667, 0.4797], ["Ga", 0.5, 0.5, 0.4797], ["Ga", 0.6667, 0.8333, 0.4797], ["Ga", 0.5, 0.0, 0.4797], ["Ga", 0.6667, 0.3333, 0.4797], ["Ga", 0.8333, 0.6667, 0.4797], ["Ga", 0.8333, 0.1667, 0.4797], ["N", 0.1667, 0.6667, 0.4662], ["N", 0.3333, 1.0, 0.4662], ["N", 0.1667, 0.1667, 0.4662], ["N", 0.3333, 0.5, 0.4662], ["N", 0.5, 0.8333, 0.4662], ["N", 0.5, 0.3333, 0.4662], ["N", 0.6667, 0.6667, 0.4662], ["N", 0.8333, 1.0, 0.4662], ["N", 0.6667, 0.1667, 0.4662], ["N", 0.8333, 0.5, 0.4662], ["N", 0.0, 0.8333, 0.4662], ["N", 1.0, 0.3333, 0.4662], ["Ga", 0.1667, 0.6667, 0.4252], ["Ga", 0.3333, 1.0, 0.4252], ["Ga", 0.1667, 0.1667, 0.4252], ["Ga", 0.3333, 0.5, 0.4252], ["Ga", 0.5, 0.8333, 0.4252], ["Ga", 0.5, 0.3333, 0.4252], ["Ga", 0.6667, 0.6667, 0.4252], ["Ga", 0.8333, 1.0, 0.4252], ["Ga", 0.6667, 0.1667, 0.4252], ["Ga", 0.8333, 0.5, 0.4252], ["Ga", 0.0, 0.8333, 0.4252], ["Ga", 1.0, 0.3333, 0.4252], ["N", 0.0, 0.5, 0.4118], ["N", 0.1667, 0.8333, 0.4118], ["N", 0.0, 0.0, 0.4118], ["N", 0.1667, 0.3333, 0.4118], ["N", 0.3333, 0.6667, 0.4118], ["N", 0.3333, 0.1667, 0.4118], ["N", 0.5, 0.5, 0.4118], ["N", 0.6667, 0.8333, 0.4118], ["N", 0.5, 0.0, 0.4118], ["N", 0.6667, 0.3333, 0.4118], ["N", 0.8333, 0.6667, 0.4118], ["N", 0.8333, 0.1667, 0.4118], ["Ga", 0.0, 0.5, 0.3707], ["Ga", 0.1667, 0.8333, 0.3707], ["Ga", 0.0, 0.0, 0.3707], ["Ga", 0.1667, 0.3333, 0.3707], ["Ga", 0.3333, 0.6667, 0.3707], ["Ga", 0.3333, 0.1667, 0.3707], ["Ga", 0.5, 0.5, 0.3707], ["Ga", 0.6667, 0.8333, 0.3707], ["Ga", 0.5, 0.0, 0.3707], ["Ga", 0.6667, 0.3333, 0.3707], ["Ga", 0.8333, 0.6667, 0.3707], ["Ga", 0.8333, 0.1667, 0.3707], ["N", 0.1667, 0.6667, 0.3573], ["N", 0.3333, 1.0, 0.3573], ["N", 0.1667, 0.1667, 0.3573], ["N", 0.3333, 0.5, 0.3573], ["N", 0.5, 0.8333, 0.3573], ["N", 0.5, 0.3333, 0.3573], ["N", 0.6667, 0.6667, 0.3573], ["N", 0.8333, 1.0, 0.3573], ["N", 0.6667, 0.1667, 0.3573], ["N", 0.8333, 0.5, 0.3573], ["N", 0.0, 0.8333, 0.3573], ["N", 1.0, 0.3333, 0.3573], ["H", 0.3333, 1.0, 0.3359], ["H", 0.1667, 0.1667, 0.3359], ["H", 0.3333, 0.5, 0.3359], ["H", 0.5, 0.8333, 0.3359], ["H", 0.6667, 0.6667, 0.3359], ["H", 0.6667, 0.1667, 0.3359], ["H", 0.8333, 0.5, 0.3359], ["H", 0.0, 0.8333, 0.3359], ["H", 1.0, 0.3333, 0.3359], ["Ga", 0.9956, 0.4932, 0.9981], ["Ga", 0.1656, 0.8298, 0.0017], ["Ga", 0.9973, 0.9987, 0.0011], ["Ga", 0.163, 0.3304, 0.9992], ["Ga", 0.3286, 0.6616, 0.0006], ["Ga", 0.3307, 0.1658, 0.0011], ["Ga", 0.5006, 0.4979, 0.0002], ["Ga", 0.6628, 0.8294, 0.0001], ["Ga", 0.4972, 0.9964, 1.0], ["Ga", 0.6638, 0.3277, 0.9992], ["Ga", 0.8352, 0.664, 0.0015], ["Ga", 0.8298, 0.1621, 0.9993], ["N", 0.1612, 0.6604, 0.0137], ["N", 0.3316, 0.9985, 0.0139], ["N", 0.1636, 0.1655, 0.0139], ["N", 0.3324, 0.4955, 0.0132], ["N", 0.4964, 0.8295, 0.0136], ["N", 0.5, 0.3319, 0.0136], ["N", 0.6667, 0.6645, 0.0134], ["N", 0.8285, 0.9963, 0.0136], ["N", 0.6647, 0.1631, 0.0132], ["N", 0.8308, 0.494, 0.0133], ["N", 0.9995, 0.8322, 0.0142], ["N", 0.9964, 0.3283, 0.0129], ["Ga", 0.1655, 0.6652, 0.0543], ["Ga", 0.3335, 1.0, 0.0546], ["Ga", 0.1664, 0.167, 0.0545], ["Ga", 0.3331, 0.4991, 0.0542], ["Ga", 0.4996, 0.833, 0.0543], ["Ga", 0.5007, 0.3335, 0.0544], ["Ga", 0.6666, 0.6665, 0.0544], ["Ga", 0.8326, 0.9999, 0.0543], ["Ga", 0.6668, 0.1665, 0.0541], ["Ga", 0.8334, 0.4986, 0.0541], ["Ga", 0.0001, 0.8334, 0.0548], ["Ga", 0.9996, 0.3329, 0.0539], ["N", 0.0, 0.5, 0.0679], ["N", 0.1667, 0.8333, 0.0679], ["N", 0.0, 0.0, 0.0679], ["N", 0.1667, 0.3333, 0.0679], ["N", 0.3333, 0.6667, 0.0679], ["N", 0.3333, 0.1667, 0.0679], ["N", 0.5, 0.5, 0.0679], ["N", 0.6667, 0.8333, 0.0679], ["N", 0.5, 0.0, 0.0679], ["N", 0.6667, 0.3333, 0.0679], ["N", 0.8333, 0.6667, 0.0679], ["N", 0.8333, 0.1667, 0.0679], ["Ga", 0.0, 0.5, 0.109], ["Ga", 0.1667, 0.8333, 0.109], ["Ga", 0.0, 0.0, 0.109], ["Ga", 0.1667, 0.3333, 0.109], ["Ga", 0.3333, 0.6667, 0.109], ["Ga", 0.3333, 0.1667, 0.109], ["Ga", 0.5, 0.5, 0.109], ["Ga", 0.6667, 0.8333, 0.109], ["Ga", 0.5, 0.0, 0.109], ["Ga", 0.6667, 0.3333, 0.109], ["Ga", 0.8333, 0.6667, 0.109], ["Ga", 0.8333, 0.1667, 0.109], ["N", 0.1667, 0.6667, 0.1224], ["N", 0.3333, 1.0, 0.1224], ["N", 0.1667, 0.1667, 0.1224], ["N", 0.3333, 0.5, 0.1224], ["N", 0.5, 0.8333, 0.1224], ["N", 0.5, 0.3333, 0.1224], ["N", 0.6667, 0.6667, 0.1224], ["N", 0.8333, 1.0, 0.1224], ["N", 0.6667, 0.1667, 0.1224], ["N", 0.8333, 0.5, 0.1224], ["N", 0.0, 0.8333, 0.1224], ["N", 1.0, 0.3333, 0.1224], ["Ga", 0.1667, 0.6667, 0.1635], ["Ga", 0.3333, 1.0, 0.1635], ["Ga", 0.1667, 0.1667, 0.1635], ["Ga", 0.3333, 0.5, 0.1635], ["Ga", 0.5, 0.8333, 0.1635], ["Ga", 0.5, 0.3333, 0.1635], ["Ga", 0.6667, 0.6667, 0.1635], ["Ga", 0.8333, 1.0, 0.1635], ["Ga", 0.6667, 0.1667, 0.1635], ["Ga", 0.8333, 0.5, 0.1635], ["Ga", 0.0, 0.8333, 0.1635], ["Ga", 1.0, 0.3333, 0.1635], ["N", 0.0, 0.5, 0.1769], ["N", 0.1667, 0.8333, 0.1769], ["N", 0.0, 0.0, 0.1769], ["N", 0.1667, 0.3333, 0.1769], ["N", 0.3333, 0.6667, 0.1769], ["N", 0.3333, 0.1667, 0.1769], ["N", 0.5, 0.5, 0.1769], ["N", 0.6667, 0.8333, 0.1769], ["N", 0.5, 0.0, 0.1769], ["N", 0.6667, 0.3333, 0.1769], ["N", 0.8333, 0.6667, 0.1769], ["N", 0.8333, 0.1667, 0.1769], ["Ga", 0.0, 0.5, 0.218], ["Ga", 0.1667, 0.8333, 0.218], ["Ga", 0.0, 0.0, 0.218], ["Ga", 0.1667, 0.3333, 0.218], ["Ga", 0.3333, 0.6667, 0.218], ["Ga", 0.3333, 0.1667, 0.218], ["Ga", 0.5, 0.5, 0.218], ["Ga", 0.6667, 0.8333, 0.218], ["Ga", 0.5, 0.0, 0.218], ["Ga", 0.6667, 0.3333, 0.218], ["Ga", 0.8333, 0.6667, 0.218], ["Ga", 0.8333, 0.1667, 0.218], ["N", 0.1667, 0.6667, 0.2314], ["N", 0.3333, 1.0, 0.2314], ["N", 0.1667, 0.1667, 0.2314], ["N", 0.3333, 0.5, 0.2314], ["N", 0.5, 0.8333, 0.2314], ["N", 0.5, 0.3333, 0.2314], ["N", 0.6667, 0.6667, 0.2314], ["N", 0.8333, 1.0, 0.2314], ["N", 0.6667, 0.1667, 0.2314], ["N", 0.8333, 0.5, 0.2314], ["N", 0.0, 0.8333, 0.2314], ["N", 1.0, 0.3333, 0.2314], ["H", 0.3333, 1.0, 0.2528], ["H", 0.1667, 0.1667, 0.2528], ["H", 0.3333, 0.5, 0.2528], ["H", 0.5, 0.8333, 0.2528], ["H", 0.6667, 0.6667, 0.2528], ["H", 0.6667, 0.1667, 0.2528], ["H", 0.8333, 0.5, 0.2528], ["H", 0.0, 0.8333, 0.2528], ["H", 1.0, 0.3333, 0.2528], ["O", 0.2698, 0.1251, 0.7358], ["O", 0.3948, 0.7062, 0.7402], ["O", 0.9969, 0.6866, 0.6857], ["Er", 0.4405, 0.1225, 0.8241], ["O", 0.6055, 0.2825, 0.7907], ["In", 0.8217, 0.1065, 0.8798], ["O", 0.1586, 0.329, 0.9603], ["O", 0.9867, 0.4959, 0.6298], ["O", 0.528, 0.4322, 0.7328], ["O", 0.7691, 0.9697, 0.8446], ["Er", 0.1056, 0.9679, 0.7681], ["O", 0.3569, 0.7469, 0.9101], ["O", 0.9799, 0.9883, 0.9629], ["O", 0.6139, 0.3244, 0.8487], ["O", 0.1957, 0.8308, 0.628], ["Er", 0.5022, 0.5942, 0.7556], ["O", 0.3003, 0.1499, 0.793], ["O", 0.168, 0.3445, 0.6291], ["O", 0.0001, 0.4818, 0.9597], ["O", 0.968, 0.1328, 0.9101], ["O", 0.6853, 0.6273, 0.8472], ["O", 0.1641, 0.9113, 0.9123], ["O", 0.846, 0.6804, 0.6287], ["In", 0.4583, 0.921, 0.884], ["O", 0.4915, 0.0032, 0.9616], ["O", 0.3206, 0.2395, 0.9034], ["O", 0.6803, 0.8551, 0.627], ["In", 0.3338, 0.0201, 0.9402], ["In", 0.4496, 0.2653, 0.7604], ["In", 0.6888, 0.5044, 0.9409], ["In", 0.8426, 0.7161, 0.878], ["In", 0.6656, 0.685, 0.65], ["O", 0.6783, 0.3565, 0.628], ["In", 0.7913, 0.9198, 0.7598], ["O", 0.0212, 0.9013, 0.8588], ["Er", 0.8289, 0.4068, 0.8698], ["O", 0.4319, 0.5298, 0.9083], ["O", 0.5099, 0.5023, 0.9604], ["In", 0.9728, 0.6234, 0.7806], ["In", 0.4848, 0.6948, 0.9369], ["O", 0.3166, 0.6515, 0.9625], ["In", 0.1703, 0.6798, 0.7051], ["O", 0.1201, 0.4784, 0.9056], ["O", 0.0145, 0.1821, 0.6761], ["In", 0.6876, 0.1763, 0.7079], ["In", 0.9939, 0.3147, 0.9333], ["In", 0.6526, 0.1538, 0.9351], ["Er", 0.1037, 0.7799, 0.8424], ["Er", 0.8545, 0.7443, 0.7129], ["O", 0.3337, 0.1567, 0.6269], ["In", 0.6481, 0.1785, 0.6474], ["O", 0.6558, 0.9736, 0.9074], ["O", 0.3595, 0.8615, 0.6907], ["O", 0.8866, 0.5605, 0.8197], ["Er", 0.4894, 0.3985, 0.8754], ["O", 0.3261, 0.1742, 0.9627], ["O", 0.8396, 0.8473, 0.6742], ["Er", 0.6045, 0.7633, 0.8313], ["O", 0.5187, 0.1881, 0.6833], ["O", 0.8118, 0.2789, 0.9067], ["O", 0.1158, 0.3137, 0.8097], ["Er", 0.3112, 0.7939, 0.7705], ["O", 0.1816, 0.3271, 0.7421], ["O", 0.6534, 0.8231, 0.9612], ["Er", 0.5511, 0.8368, 0.7078], ["O", 0.8208, 0.1518, 0.9599], ["O", 0.1665, 0.8294, 0.9627], ["O", 0.48, 0.0929, 0.9069], ["Er", 0.1583, 0.6521, 0.9344], ["In", 0.0086, 0.3557, 0.6567], ["In", 0.8361, 0.0153, 0.6535], ["O", 0.6966, 0.0264, 0.7382], ["O", 0.9691, 0.9729, 0.7319], ["In", 0.1245, 0.169, 0.7124], ["O", 0.5138, 0.0135, 0.6237], ["In", 0.3351, 0.5139, 0.6548], ["O", 0.8282, 0.802, 0.915], ["O", 0.3242, 0.2071, 0.8486], ["O", 0.1718, 0.5275, 0.6804], ["In", 0.3236, 0.3386, 0.9393], ["O", 0.5358, 0.1479, 0.738], ["O", 0.948, 0.0049, 0.7904], ["O", 0.1703, 0.0303, 0.682], ["O", 0.3179, 0.3414, 0.6803], ["O", 0.3141, 0.9509, 0.8565], ["O", 0.1475, 0.8171, 0.7967], ["In", 0.9978, 0.8393, 0.9411], ["O", 0.1128, 0.5637, 0.7682], ["In", 0.2059, 0.0566, 0.8794], ["O", 0.6593, 0.323, 0.9601], ["In", 0.513, 0.374, 0.6908], ["O", 0.883, 0.2597, 0.8494], ["In", 0.3319, 0.0255, 0.7067], ["O", 0.0085, 0.014, 0.6281], ["O", 0.3226, 0.6452, 0.6242], ["In", 0.6465, 0.126, 0.7728], ["In", 0.8374, 0.5133, 0.6546], ["O", 0.8198, 0.3313, 0.679], ["O", 0.498, 0.6976, 0.6728], ["O", 0.4722, 0.9772, 0.7943], ["O", 0.9825, 0.6313, 0.8762], ["Er", 0.3014, 0.5682, 0.8782], ["In", 0.817, 0.9736, 0.9363], ["O", 0.6631, 0.0261, 0.677], ["In", 0.3019, 0.3253, 0.8165], ["O", 0.7016, 0.4953, 0.8985], ["Er", 0.3852, 0.8303, 0.6461], ["O", 0.2063, 0.8382, 0.7362], ["O", 0.853, 0.6577, 0.9629], ["In", 0.1961, 0.1847, 0.6491], ["O", 0.3878, 0.4863, 0.8476], ["O", 0.9053, 0.7289, 0.7575], ["O", 0.4375, 0.7692, 0.8547], ["O", 0.6183, 0.7741, 0.786], ["O", 0.8373, 0.181, 0.6292], ["O", 0.6713, 0.7515, 0.7295], ["Er", 0.0428, 0.8548, 0.6519], ["O", 0.6986, 0.5509, 0.6803], ["In", 0.9129, 0.1367, 0.818], ["In", 0.6693, 0.4719, 0.815], ["In", 0.063, 0.355, 0.7699], ["O", 0.4904, 0.4547, 0.7926], ["O", 0.8558, 0.2173, 0.7826], ["O", 0.5008, 0.5135, 0.6294]]}, "structure_after_r2scan": {"lattice_angstrom": [[9.567, 5.524, 0.0], [-9.567, 5.524, 0.0], [0.0, 0.0, 47.664]], "sites_fractional": [["Ga", 0.0007, 0.5035, 0.5906], ["Ga", 0.17, 0.8358, 0.5883], ["Ga", 0.0029, 0.0055, 0.5886], ["Ga", 0.1689, 0.3384, 0.5889], ["Ga", 0.3348, 0.665, 0.5868], ["Ga", 0.3379, 0.1688, 0.589], ["Ga", 0.5006, 0.5015, 0.5904], ["Ga", 0.6694, 0.8387, 0.5887], ["Ga", 0.5006, 0.0015, 0.5867], ["Ga", 0.6687, 0.3403, 0.5893], ["Ga", 0.8358, 0.6703, 0.5892], ["Ga", 0.8353, 0.1715, 0.5895], ["N", 0.1664, 0.6668, 0.5753], ["N", 0.3342, 0.0012, 0.5743], ["N", 0.1693, 0.1715, 0.5756], ["N", 0.3355, 0.4993, 0.5748], ["N", 0.502, 0.8346, 0.5746], ["N", 0.5031, 0.338, 0.5754], ["N", 0.6684, 0.6693, 0.5761], ["N", 0.8366, 0.0062, 0.5754], ["N", 0.669, 0.1717, 0.5758], ["N", 0.8364, 0.5048, 0.5757], ["N", 0.0023, 0.8373, 0.5758], ["N", 0.0016, 0.3377, 0.5762], ["Ga", 0.1659, 0.6663, 0.5344], ["Ga", 0.3331, 0.0002, 0.5339], ["Ga", 0.1673, 0.1676, 0.5346], ["Ga", 0.3339, 0.4993, 0.5341], ["Ga", 0.5005, 0.8334, 0.5339], ["Ga", 0.5005, 0.3343, 0.5347], ["Ga", 0.6666, 0.6665, 0.5349], ["Ga", 0.8339, 0.0011, 0.5344], ["Ga", 0.6674, 0.1679, 0.5345], ["Ga", 0.834, 0.5007, 0.5347], ["Ga", 0.0001, 0.8337, 0.5345], ["Ga", 0.0004, 0.3342, 0.5348], ["N", 0.0, 0.5, 0.5207], ["N", 0.1667, 0.8333, 0.5207], ["N", 0.0, 0.0, 0.5207], ["N", 0.1667, 0.3333, 0.5207], ["N", 0.3333, 0.6667, 0.5207], ["N", 0.3333, 0.1667, 0.5207], ["N", 0.5, 0.5, 0.5207], ["N", 0.6667, 0.8333, 0.5207], ["N", 0.5, 0.0, 0.5207], ["N", 0.6667, 0.3333, 0.5207], ["N", 0.8333, 0.6667, 0.5207], ["N", 0.8333, 0.1667, 0.5207], ["Ga", 0.0, 0.5, 0.4797], ["Ga", 0.1667, 0.8333, 0.4797], ["Ga", 0.0, 0.0, 0.4797], ["Ga", 0.1667, 0.3333, 0.4797], ["Ga", 0.3333, 0.6667, 0.4797], ["Ga", 0.3333, 0.1667, 0.4797], ["Ga", 0.5, 0.5, 0.4797], ["Ga", 0.6667, 0.8333, 0.4797], ["Ga", 0.5, 0.0, 0.4797], ["Ga", 0.6667, 0.3333, 0.4797], ["Ga", 0.8333, 0.6667, 0.4797], ["Ga", 0.8333, 0.1667, 0.4797], ["N", 0.1667, 0.6667, 0.4662], ["N", 0.3333, 1.0, 0.4662], ["N", 0.1667, 0.1667, 0.4662], ["N", 0.3333, 0.5, 0.4662], ["N", 0.5, 0.8333, 0.4662], ["N", 0.5, 0.3333, 0.4662], ["N", 0.6667, 0.6667, 0.4662], ["N", 0.8333, 1.0, 0.4662], ["N", 0.6667, 0.1667, 0.4662], ["N", 0.8333, 0.5, 0.4662], ["N", 0.0, 0.8333, 0.4662], ["N", 1.0, 0.3333, 0.4662], ["Ga", 0.1667, 0.6667, 0.4252], ["Ga", 0.3333, 1.0, 0.4252], ["Ga", 0.1667, 0.1667, 0.4252], ["Ga", 0.3333, 0.5, 0.4252], ["Ga", 0.5, 0.8333, 0.4252], ["Ga", 0.5, 0.3333, 0.4252], ["Ga", 0.6667, 0.6667, 0.4252], ["Ga", 0.8333, 1.0, 0.4252], ["Ga", 0.6667, 0.1667, 0.4252], ["Ga", 0.8333, 0.5, 0.4252], ["Ga", 0.0, 0.8333, 0.4252], ["Ga", 1.0, 0.3333, 0.4252], ["N", 0.0, 0.5, 0.4118], ["N", 0.1667, 0.8333, 0.4118], ["N", 0.0, 0.0, 0.4118], ["N", 0.1667, 0.3333, 0.4118], ["N", 0.3333, 0.6667, 0.4118], ["N", 0.3333, 0.1667, 0.4118], ["N", 0.5, 0.5, 0.4118], ["N", 0.6667, 0.8333, 0.4118], ["N", 0.5, 0.0, 0.4118], ["N", 0.6667, 0.3333, 0.4118], ["N", 0.8333, 0.6667, 0.4118], ["N", 0.8333, 0.1667, 0.4118], ["Ga", 0.0, 0.5, 0.3707], ["Ga", 0.1667, 0.8333, 0.3707], ["Ga", 0.0, 0.0, 0.3707], ["Ga", 0.1667, 0.3333, 0.3707], ["Ga", 0.3333, 0.6667, 0.3707], ["Ga", 0.3333, 0.1667, 0.3707], ["Ga", 0.5, 0.5, 0.3707], ["Ga", 0.6667, 0.8333, 0.3707], ["Ga", 0.5, 0.0, 0.3707], ["Ga", 0.6667, 0.3333, 0.3707], ["Ga", 0.8333, 0.6667, 0.3707], ["Ga", 0.8333, 0.1667, 0.3707], ["N", 0.1667, 0.6667, 0.3573], ["N", 0.3333, 1.0, 0.3573], ["N", 0.1667, 0.1667, 0.3573], ["N", 0.3333, 0.5, 0.3573], ["N", 0.5, 0.8333, 0.3573], ["N", 0.5, 0.3333, 0.3573], ["N", 0.6667, 0.6667, 0.3573], ["N", 0.8333, 1.0, 0.3573], ["N", 0.6667, 0.1667, 0.3573], ["N", 0.8333, 0.5, 0.3573], ["N", 0.0, 0.8333, 0.3573], ["N", 1.0, 0.3333, 0.3573], ["H", 0.3333, 1.0, 0.3359], ["H", 0.1667, 0.1667, 0.3359], ["H", 0.3333, 0.5, 0.3359], ["H", 0.5, 0.8333, 0.3359], ["H", 0.6667, 0.6667, 0.3359], ["H", 0.6667, 0.1667, 0.3359], ["H", 0.8333, 0.5, 0.3359], ["H", 0.0, 0.8333, 0.3359], ["H", 1.0, 0.3333, 0.3359], ["Ga", 0.9972, 0.4955, 0.9978], ["Ga", 0.1662, 0.8303, 0.0016], ["Ga", 0.998, 0.9986, 0.0002], ["Ga", 0.163, 0.3308, 0.9991], ["Ga", 0.33, 0.6621, 0.0012], ["Ga", 0.3309, 0.1652, 0.0012], ["Ga", 0.5002, 0.4973, 0.0003], ["Ga", 0.6642, 0.8306, 0.9995], ["Ga", 0.4973, 0.997, 0.9995], ["Ga", 0.6641, 0.3273, 0.9989], ["Ga", 0.8341, 0.6634, 0.001], ["Ga", 0.8305, 0.163, 0.9988], ["N", 0.1626, 0.6614, 0.0137], ["N", 0.3323, 0.9986, 0.0138], ["N", 0.1636, 0.1653, 0.0136], ["N", 0.3325, 0.4951, 0.0133], ["N", 0.4982, 0.8309, 0.0132], ["N", 0.5005, 0.3317, 0.0134], ["N", 0.6664, 0.665, 0.013], ["N", 0.83, 0.9973, 0.013], ["N", 0.6652, 0.1631, 0.0129], ["N", 0.8312, 0.4944, 0.0129], ["N", 0.9992, 0.8319, 0.0137], ["N", 0.9967, 0.3296, 0.0126], ["Ga", 0.1655, 0.6653, 0.0544], ["Ga", 0.3337, 0.0, 0.0546], ["Ga", 0.1661, 0.1669, 0.0544], ["Ga", 0.3331, 0.4988, 0.0543], ["Ga", 0.5001, 0.8335, 0.0542], ["Ga", 0.5007, 0.3334, 0.0544], ["Ga", 0.6666, 0.6667, 0.0543], ["Ga", 0.8328, 1.0, 0.0541], ["Ga", 0.6668, 0.1665, 0.054], ["Ga", 0.8334, 0.4987, 0.054], ["Ga", 0.9999, 0.8334, 0.0546], ["Ga", 0.9995, 0.333, 0.0538], ["N", 0.0, 0.5, 0.0679], ["N", 0.1667, 0.8333, 0.0679], ["N", 0.0, 0.0, 0.0679], ["N", 0.1667, 0.3333, 0.0679], ["N", 0.3333, 0.6667, 0.0679], ["N", 0.3333, 0.1667, 0.0679], ["N", 0.5, 0.5, 0.0679], ["N", 0.6667, 0.8333, 0.0679], ["N", 0.5, 0.0, 0.0679], ["N", 0.6667, 0.3333, 0.0679], ["N", 0.8333, 0.6667, 0.0679], ["N", 0.8333, 0.1667, 0.0679], ["Ga", 0.0, 0.5, 0.109], ["Ga", 0.1667, 0.8333, 0.109], ["Ga", 0.0, 0.0, 0.109], ["Ga", 0.1667, 0.3333, 0.109], ["Ga", 0.3333, 0.6667, 0.109], ["Ga", 0.3333, 0.1667, 0.109], ["Ga", 0.5, 0.5, 0.109], ["Ga", 0.6667, 0.8333, 0.109], ["Ga", 0.5, 0.0, 0.109], ["Ga", 0.6667, 0.3333, 0.109], ["Ga", 0.8333, 0.6667, 0.109], ["Ga", 0.8333, 0.1667, 0.109], ["N", 0.1667, 0.6667, 0.1224], ["N", 0.3333, 1.0, 0.1224], ["N", 0.1667, 0.1667, 0.1224], ["N", 0.3333, 0.5, 0.1224], ["N", 0.5, 0.8333, 0.1224], ["N", 0.5, 0.3333, 0.1224], ["N", 0.6667, 0.6667, 0.1224], ["N", 0.8333, 1.0, 0.1224], ["N", 0.6667, 0.1667, 0.1224], ["N", 0.8333, 0.5, 0.1224], ["N", 0.0, 0.8333, 0.1224], ["N", 1.0, 0.3333, 0.1224], ["Ga", 0.1667, 0.6667, 0.1635], ["Ga", 0.3333, 1.0, 0.1635], ["Ga", 0.1667, 0.1667, 0.1635], ["Ga", 0.3333, 0.5, 0.1635], ["Ga", 0.5, 0.8333, 0.1635], ["Ga", 0.5, 0.3333, 0.1635], ["Ga", 0.6667, 0.6667, 0.1635], ["Ga", 0.8333, 1.0, 0.1635], ["Ga", 0.6667, 0.1667, 0.1635], ["Ga", 0.8333, 0.5, 0.1635], ["Ga", 0.0, 0.8333, 0.1635], ["Ga", 1.0, 0.3333, 0.1635], ["N", 0.0, 0.5, 0.1769], ["N", 0.1667, 0.8333, 0.1769], ["N", 0.0, 0.0, 0.1769], ["N", 0.1667, 0.3333, 0.1769], ["N", 0.3333, 0.6667, 0.1769], ["N", 0.3333, 0.1667, 0.1769], ["N", 0.5, 0.5, 0.1769], ["N", 0.6667, 0.8333, 0.1769], ["N", 0.5, 0.0, 0.1769], ["N", 0.6667, 0.3333, 0.1769], ["N", 0.8333, 0.6667, 0.1769], ["N", 0.8333, 0.1667, 0.1769], ["Ga", 0.0, 0.5, 0.218], ["Ga", 0.1667, 0.8333, 0.218], ["Ga", 0.0, 0.0, 0.218], ["Ga", 0.1667, 0.3333, 0.218], ["Ga", 0.3333, 0.6667, 0.218], ["Ga", 0.3333, 0.1667, 0.218], ["Ga", 0.5, 0.5, 0.218], ["Ga", 0.6667, 0.8333, 0.218], ["Ga", 0.5, 0.0, 0.218], ["Ga", 0.6667, 0.3333, 0.218], ["Ga", 0.8333, 0.6667, 0.218], ["Ga", 0.8333, 0.1667, 0.218], ["N", 0.1667, 0.6667, 0.2314], ["N", 0.3333, 1.0, 0.2314], ["N", 0.1667, 0.1667, 0.2314], ["N", 0.3333, 0.5, 0.2314], ["N", 0.5, 0.8333, 0.2314], ["N", 0.5, 0.3333, 0.2314], ["N", 0.6667, 0.6667, 0.2314], ["N", 0.8333, 1.0, 0.2314], ["N", 0.6667, 0.1667, 0.2314], ["N", 0.8333, 0.5, 0.2314], ["N", 0.0, 0.8333, 0.2314], ["N", 1.0, 0.3333, 0.2314], ["H", 0.3333, 1.0, 0.2528], ["H", 0.1667, 0.1667, 0.2528], ["H", 0.3333, 0.5, 0.2528], ["H", 0.5, 0.8333, 0.2528], ["H", 0.6667, 0.6667, 0.2528], ["H", 0.6667, 0.1667, 0.2528], ["H", 0.8333, 0.5, 0.2528], ["H", 0.0, 0.8333, 0.2528], ["H", 1.0, 0.3333, 0.2528], ["O", 0.2701, 0.1346, 0.7349], ["O", 0.3952, 0.7116, 0.7419], ["O", 0.9987, 0.693, 0.6875], ["Er", 0.4337, 0.1211, 0.8234], ["O", 0.5952, 0.2825, 0.7913], ["In", 0.8345, 0.1219, 0.8784], ["O", 0.1565, 0.3289, 0.9601], ["O", 0.9871, 0.4962, 0.6297], ["O", 0.529, 0.4414, 0.7331], ["O", 0.7816, 0.9932, 0.8418], ["Er", 0.106, 0.9721, 0.7654], ["O", 0.3726, 0.7448, 0.9104], ["O", 0.983, 0.9858, 0.9617], ["O", 0.6041, 0.3223, 0.8482], ["O", 0.1739, 0.8291, 0.6272], ["Er", 0.5066, 0.6046, 0.7559], ["O", 0.2941, 0.1453, 0.7924], ["O", 0.1697, 0.3468, 0.6289], ["O", 0.0082, 0.493, 0.9592], ["O", 0.975, 0.1441, 0.9095], ["O", 0.6826, 0.6366, 0.8454], ["O", 0.1639, 0.8942, 0.9114], ["O", 0.8436, 0.6768, 0.6289], ["In", 0.4632, 0.9158, 0.8832], ["O", 0.4905, 0.0056, 0.961], ["O", 0.3162, 0.2173, 0.9044], ["O", 0.689, 0.8534, 0.6269], ["In", 0.3335, 0.0219, 0.9388], ["In", 0.4463, 0.2716, 0.7602], ["In", 0.6854, 0.4978, 0.9401], ["In", 0.836, 0.7116, 0.8768], ["In", 0.6642, 0.6819, 0.6503], ["O", 0.6781, 0.3499, 0.6282], ["In", 0.7943, 0.9257, 0.7585], ["O", 0.0176, 0.8925, 0.8569], ["Er", 0.8154, 0.4034, 0.8694], ["O", 0.4246, 0.5128, 0.9083], ["O", 0.5068, 0.4987, 0.9601], ["In", 0.9678, 0.6255, 0.7773], ["In", 0.4883, 0.6794, 0.9381], ["O", 0.3229, 0.6511, 0.963], ["In", 0.1592, 0.669, 0.7094], ["O", 0.1289, 0.49, 0.9056], ["O", 0.0125, 0.1818, 0.6751], ["In", 0.6887, 0.1785, 0.7079], ["In", 0.9957, 0.3247, 0.9329], ["In", 0.6538, 0.1507, 0.9342], ["Er", 0.0969, 0.7699, 0.8409], ["Er", 0.8498, 0.745, 0.7126], ["O", 0.3439, 0.1637, 0.6265], ["In", 0.6374, 0.1669, 0.6472], ["O", 0.6684, 0.9843, 0.9052], ["O", 0.3521, 0.8527, 0.6924], ["O", 0.8786, 0.5643, 0.816], ["Er", 0.4727, 0.3783, 0.8761], ["O", 0.3252, 0.1719, 0.9627], ["O", 0.8399, 0.8472, 0.6744], ["Er", 0.6251, 0.787, 0.8304], ["O", 0.5176, 0.1884, 0.6834], ["O", 0.813, 0.2869, 0.9061], ["O", 0.1233, 0.3366, 0.8045], ["Er", 0.3179, 0.8118, 0.7699], ["O", 0.1775, 0.3368, 0.7371], ["O", 0.658, 0.826, 0.9602], ["Er", 0.5445, 0.8347, 0.7068], ["O", 0.8237, 0.1545, 0.9591], ["O", 0.1687, 0.829, 0.9625], ["O", 0.4809, 0.0869, 0.9055], ["Er", 0.1764, 0.6608, 0.9352], ["In", 0.0089, 0.3563, 0.6565], ["In", 0.8341, 0.0149, 0.6535], ["O", 0.6928, 0.0288, 0.7388], ["O", 0.9718, 0.9757, 0.7301], ["In", 0.1256, 0.1709, 0.7104], ["O", 0.4979, 0.9931, 0.6254], ["In", 0.3357, 0.5169, 0.655], ["O", 0.8346, 0.8069, 0.9135], ["O", 0.3131, 0.194, 0.848], ["O", 0.173, 0.5392, 0.6786], ["In", 0.3154, 0.3281, 0.9388], ["O", 0.5387, 0.1585, 0.7379], ["O", 0.9562, 0.0276, 0.7875], ["O", 0.1721, 0.0294, 0.6808], ["O", 0.3164, 0.3393, 0.6797], ["O", 0.3101, 0.938, 0.8548], ["O", 0.1462, 0.8019, 0.7959], ["In", 0.9977, 0.832, 0.9406], ["O", 0.0867, 0.5654, 0.7533], ["In", 0.2015, 0.0392, 0.8783], ["O", 0.6594, 0.3199, 0.9596], ["In", 0.512, 0.3768, 0.6913], ["O", 0.8908, 0.2772, 0.8484], ["In", 0.3314, 0.027, 0.7067], ["O", 0.0103, 0.0137, 0.628], ["O", 0.3321, 0.6567, 0.625], ["In", 0.6461, 0.1353, 0.7724], ["In", 0.8358, 0.5095, 0.6547], ["O", 0.8235, 0.3336, 0.6796], ["O", 0.5031, 0.6849, 0.6758], ["O", 0.4742, 0.9832, 0.7943], ["O", 0.9671, 0.6211, 0.8727], ["Er", 0.3095, 0.5684, 0.8788], ["In", 0.8232, 0.978, 0.935], ["O", 0.6629, 0.0249, 0.6781], ["In", 0.2929, 0.32, 0.816], ["O", 0.6903, 0.4907, 0.8975], ["Er", 0.3406, 0.8203, 0.647], ["O", 0.216, 0.8623, 0.7384], ["O", 0.8458, 0.6557, 0.9621], ["In", 0.1997, 0.1845, 0.6479], ["O", 0.3683, 0.4598, 0.8501], ["O", 0.9095, 0.7464, 0.7567], ["O", 0.4501, 0.7646, 0.8546], ["O", 0.6264, 0.7777, 0.786], ["O", 0.832, 0.1785, 0.6292], ["O", 0.6702, 0.7564, 0.7291], ["Er", 0.0292, 0.8525, 0.6532], ["O", 0.7013, 0.5502, 0.6809], ["In", 0.9217, 0.162, 0.8151], ["In", 0.6608, 0.4745, 0.815], ["In", 0.0593, 0.3644, 0.7641], ["O", 0.4812, 0.4566, 0.7922], ["O", 0.8582, 0.2437, 0.7809], ["O", 0.4987, 0.5136, 0.6291]]}, "definitions": "The barrier for holes is the channel's valence edge less the insulator's, and that for electrons is the insulator's conduction edge less the channel's. By our own rule, the glass's valence edge passes over one filled level for every 20 anions, which in oxides usually puts it 0.2 to 0.7 eV under the highest, and with nitrogen can put it further. Its conduction edge passes over up to as many empty levels that are spread over fewer than ten atoms.", "run_times": ["r²SCAN and HSE06 on the channel's crystal in our DFT code (4 atoms): 11 s on 16 vCPUs (Intel Xeon).", "melt, quench and vibrations of the glass with PET-MAD, 6 runs (110 atoms): 1,863 to 2,086 s each on 4 vCPUs (AMD EPYC).", "r²SCAN relaxation of the glass in our DFT code, 6 runs (110 atoms): 272 to 1,212 s each on 16 vCPUs (Intel Xeon).", "levels of the glass in our DFT code, once with HSE06 and twice with dielectric-dependent PBE0, 6 runs (110 atoms): 610 to 817 s each on 16 vCPUs (Intel Xeon).", "melt and quench of the insulator on the channel with PET-MAD, 10 runs (292 atoms): 490 to 2,083 s each on 16 vCPUs (AMD EPYC, Intel Xeon).", "r²SCAN relaxation of the stack in our DFT code, 10 runs (382 atoms): 544 to 1,823 s each on 16 vCPUs (Intel Xeon)."]}